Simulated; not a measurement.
{"formula": "Bi2Se3", "space_group": "R-3m", "property": "point defect", "of": {"defect": "Se vacancy", "site": ["Se", "6c", 0, 0, 0.2145]}, "method": {"name": "HSE06 supercell at one k-point, with the atoms relaxed from where r²SCAN+rVV10 left them after a search in PBEsol, and corrected for its size, with r²SCAN+rVV10's changes of energy in a larger supercell of 95 atoms", "program": "VASP 6.6.1, with our DFT code for the band gap and the permittivities, and pydefect 0.10.1 for the correction", "known_error": "Seven anion vacancies' levels were 0.5 eV from measured ones on average; those tests had no larger supercell and no relaxation in the hybrid."}, "notes": ["An element's sites are numbered in the order in which the structure lists them.", "The remaining notes are on the crystal's structure and ground state.", "Without spin–orbit coupling, the gap in r²SCAN+rVV10 of a compound of Pb, Bi or Po can be far wider than the real one, as it is in PbTe and Bi₂Te₃.", "With spin–orbit coupling a gap in r²SCAN+rVV10 is usually too narrow, so it needn't be nearer the real one than the gap without."], "caution": "Some of these results are doubtful; see the notes after them.", "structure": {"cell": {"a": 4.144, "c": 29.345}, "sites": [["Bi", "6c", 0, 0, 0.3992], ["Se", "3a", 0, 0, 0], ["Se", "6c", 0, 0, 0.2145]], "relaxed_in": "r²SCAN+rVV10", "starting_structure": "a measured one from the Crystallography Open Database"}, "values": {"host_band_gap_eV": 0.79, "further_charges_may_be_stable": true}, "ground_state": {"method": "r²SCAN+rVV10", "program": "our DFT code", "energy_above_hull_meV_per_atom": 0, "magnetic_order": "none"}, "notes_on_the_results": {"notes": ["Charges from +2 to 0 were calculated, in a supercell of 50 atoms whose images lie 11.0 Å apart. There, at one mean-value k-point, away from Γ, VASP relaxed 13 defect structures with PBEsol, and then, with r²SCAN+rVV10, the best at each charge that the defect held. A relaxation stops, often at its first step in the second functional, once it is predicted to gain under 4 meV more in the first or 8 meV in the second, and that gain is counted. One that runs out of steps may have up to 50 meV left. The size correction (after Kumagai and Oba) uses a static permittivity of 14 to 81 by axis. Each of two sites of Se had its own search through the charges. The numbers here are for the site Se2, on which the defect costs least in r²SCAN+rVV10, to within 0.1 eV, in mid-gap.", "VASP then relaxed the perfect cell and three of the defect's structures in HSE06, on the same lattice but without dispersion forces. The perfect cell's atoms moved by up to 0.04 Å, which gained 0.06 eV, and the defect's structures were given the same moves beforehand. The valence-band top is the perfect cell's highest level, moved by r²SCAN's step from its k-point to the true top. The gap of 0.79 eV is HSE06's by our DFT code on r²SCAN's structure, less the 0.03 eV by which relaxing narrowed it at the cell's k-point. Spin–orbit coupling is left out, and may narrow that gap by up to about 1 eV.", "With r²SCAN+rVV10, VASP also relaxed the states that are stable or nearly so in a larger supercell, of 95 atoms whose images lie 14.3 Å apart, and corrected them likewise. That changed their energies by +0.17 eV at +2, +0.04 eV at +1 and −0.05 eV at 0. HSE06 wasn't run in that cell, and its energies at those charges are given the same changes. A still larger cell might move a level by up to as much again, either way.", "As the Fermi level rises through the gap, the defect's charge goes from +2 to 0. (+2/0) lies 0.72 eV above the valence-band top and 0.07 eV below the conduction-band bottom. It takes more than one electron at once, but there the charge +1 lies 0.06 eV higher by a hydrogen-like estimate, so near that a negative U isn't shown. No negative state was found to be stable in the gap.", "Counting from the valence-band top, the study from r²SCAN+rVV10's energies, in HSE06's gap of 0.82 eV on r²SCAN's structure, has (+2/0) at 0.53 eV.", "At a charge of +2, its 3 nearest Bi (at first 2.84 Å away) move about 0.2 Å outwards. At a charge of 0, its 3 nearest Bi (at first 2.84 Å away) move about 0.1 Å inwards.", "The defect's own relaxation in HSE06 gained 0.02 eV at +2, 0.02 eV at +1 and 0.01 eV at 0.", "No run was made at a negative charge, since the search stops where PBEsol shows no level of the defect's own for more electrons, so such a state isn't ruled out.", "The levels on the other site are only for information, and are from r²SCAN+rVV10's energies in the first supercell, counted from HSE06's valence-band top. On Se1 it costs 0.32 eV more in mid-gap, and has (+2/0) at 0.67 eV."]}, "run_times": {"this_property": ["Our DFT code, r²SCAN single point, 2 runs (5 atoms): 5 s (100 k-points) and 8 s (338 k-points) on 4 vCPUs (AMD EPYC).", "Our DFT code, r²SCAN single point with band energies, 3 runs (5 atoms): from 4 s (121 k-points, bands at 4 k-points) to 13 s (200 k-points, bands at 104 k-points) on 4 vCPUs (AMD EPYC), summing to 25 s.", "Our DFT code, HSE06 single point with band energies (5 atoms, 121 k-points, bands at 4 k-points): 66 s on 16 vCPUs (AMD EPYC).", "Our DFT code, r²SCAN DFPT Γ-point phonons, permittivity and Born charges with their ground state (5 atoms, 338 k-points, further k-points of its own for the field's response): 59 s on 16 vCPUs (AMD EPYC).", "pydefect, finite-size charge corrections, 15 runs: 2 to 3 s each on 4 vCPUs, summing to 40 s.", "Its runs, timed or not, include those on the perfect crystal, and the semilocal search for the defect's structures."]}}